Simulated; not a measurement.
{"title": "Selective deposition: HfCl₄ [hafnium tetrachloride] on a layer of the inhibitor SiMe₂Cl₂ [dichlorodimethylsilane] on amorphous SiO₂ with 4.1 OH per nm²", "layer": {"each_molecule_binds_by": "SiMe₂Cl₂ + H* → SiC₂H₆Cl* + HCl", "molecules_in_the_full_cell": 4, "molecules_per_nm2": 2.8, "note": "The layer is taken as given here, whether or not it would form and last at a process's temperature."}, "notation": "A star marks what is bound to the surface, and an inhibitor's group is written as its formula in square brackets.", "series": [{"series": "Selective deposition: HfCl₄ [hafnium tetrachloride] on a layer of SiMe₂Cl₂ [dichlorodimethylsilane] on each surface", "what_changes": "the surface"}, {"series": "Selective deposition: each precursor on a layer of SiMe₂Cl₂ [dichlorodimethylsilane] on amorphous SiO₂ with 4.1 OH per nm²", "what_changes": "the precursor"}, {"series": "Selective deposition: HfCl₄ [hafnium tetrachloride] on a layer of each inhibitor on amorphous SiO₂ with 4.1 OH per nm²", "what_changes": "the inhibitor"}], "method": {"slab": "The slab was cut from a glass that the learned potential PET-MAD-S 1.6 quenched from the melt, and that r²SCAN+rVV10 relaxed to zero stress. Its lower part is held, and the cut bonds there are capped with H or OH. That potential chose which silanols to condense, and annealed the top, and r²SCAN+rVV10 then chose among several forms. Learned potentials proposed the layer's packing. For this record DFT relaxed all but the 34 held atoms of the slab's 137 (Si₃₃C₈H₃₂O₆₀Cl₄), in a periodic cell of 12.05 by 12.04 Å at 91° (1.45 nm²) that is 30 Å high. Those atoms and that height are the full layer's.", "dft": "Plane-wave PAW DFT, with a cutoff of 540 eV (around which the plane waves fade out), the Γ point alone, Gaussian smearing of 0.01 eV and a dipole correction. Each gas is one molecule in a box, at the same cutoff. Structures were converged on r²SCAN+rVV10's own forces, to 0.05 eV/Å, or at worst 0.1, unless a doubt says otherwise, by our optimiser, in which a learned potential only chooses the next point. Each energy is then a single point with a search for lower electronic states, magnetic ones included. The values in HSE06-D3(BJ), optB88-vdW, rev-vdW-DF2 and ωB97M-V are such single points on r²SCAN+rVV10's structures, and not those methods' own minima or saddles.", "search": "The structures were proposed by the potential PET-MAD (PET-MAD-S 1.6, learned from r²SCAN without spin), with D3(BJ) added. For binding, the whole precursor was dropped on the layer from up to 32 starts, and the lowest were briefly annealed with the layer. A reaction's own start counts as bound too, unless the potential's way in to it has a hump that would hinder it. A lower start behind such a hump is noted, or listed as a reaction if it binds by over 1.8 eV. Each search's energies count from the lowest, in DFT, of a few forms of the layer alone, among them any lower one that it had itself made. These reactions were searched, unless a note says otherwise: the sort that is fastest on the clean face and up to two others, at the roomiest places that the layer leaves, and the likeliest of a few sorts of attack on the inhibitor. For each, the precursor was lowered into the layer from up to 32 starts, held with its bonds half made, and annealed. The lowest structures were climbed to saddles, or scanned along those bonds. Where the top was low, the precursor was also drawn back out by stages, to look for a higher point on its way in. DFT then converged the best path's top and its products, but didn't follow the path between them. A saddle has a negative curvature in DFT along the reacting bonds, and may have soft unstable motions besides. Where none was reached, the top is a structure that springs held, without the springs' energy, which can lie above or below the true saddle. Where the way in has a top too, the values are for the one whose free energy at 500 K is estimated to be higher, and each rate takes whichever is higher by its own method and temperature. A second learned potential also annealed some of the best structures, and its structure is used where DFT found that clearly lower. A lower pose or path, or another reaction altogether, may exist.", "states": "All of these are r²SCAN+rVV10's, unless a key names another method. An atom's number is its place in the cell, and a bonded neighbour is any atom within about 1.3 times the sum of the covalent radii, which at a saddle can be a mere contact. Energies count from the surface before the step, with any arriving gas far away. A slab's gap and edges are those of the whole thin slab at its k-points, surface states and underside included, so they aren't the material's own. The dipole is the whole cell's, and is positive where its positive end is on top. The room above a site is the mean distance to the inhibitors' nearest heavy atom from points 1.5, 3 and 4.5 Å above it, each counted up to 6 Å. Positions are those of the precursor and the atoms that hold it, with the vacuum along +z.", "rates": "Rates are by transition-state theory, from each named method's energies on r²SCAN+rVV10's structures, with a value for each temperature. The spread is the range of the methods' logarithms. rev-vdW-DF2 and optB88-vdW are close kin, so their agreement shows little. Gases are ideal, with their translation, rigid rotation, symmetry number and spin. Calculated vibrations are r²SCAN+rVV10's harmonic ones, of the whole molecule and of the surface's light atoms that it engages. A small imaginary one counts as real, and any under 50 cm⁻¹ is raised to that. Vibrations from the clean face are r²SCAN+rVV10's harmonic ones for the same sort of state without the inhibitor, so they leave out any entropy that crowding takes. Estimated vibrations come from a rule of ours, which turns a gas's rigid motions into soft vibrations and is fitted to calculated ones, so their prefactors are only typical ones. On 919 calculated states, most of them outside that fit, it misses the free energy's thermal part by 12% on average (about 13-fold in a rate at 280 °C), and by far more with bulky ligands, so it's shifted to match a like calculated state where there is one. Every site is taken to cover 0.2 nm², to match the calculated one, to ignore its neighbours and to trap each molecule that strikes it while it's empty. Desorption follows from that by detailed balance. “At once” marks a constant over kT/h, about 10¹³ s⁻¹, where this theory fails and no spread is given. A reaction's rate is how fast an unreacted site is converted for good, if that were its only reaction. A product can fall back until its by-product leaves, or until a further step uses it up, which is assumed to take a second. Only the time that a site spends unreacted is counted, so a rate can exceed that step's. The rate includes the wait for a molecule, so it can't exceed the collisions, and methods that all reach that limit may still differ on the barrier. Tunnelling, other conformers and a weakly bound molecule's free gliding are left out, so the spread isn't the whole error. These are single steps on an ideal face, and not rates of growth."}, "known_errors": ["This method's transition states missed our check against measurements: r²SCAN+rVV10 put 18 of 19, mostly of small molecules on silicon and metals, lower against the gas than experiments do, and was off by 0.38 eV on average (76% of their mean size, or 3.7 decades in a rate at 250 °C), and rev-vdW-DF2 by 0.30 eV (59%). A second check judged r²SCAN+rVV10's mean errors by pass marks that we fixed beforehand. Its measurements are mostly of small molecules, and its desorptions mostly of weakly bound ones, near 200 K. The 55 free-energy barriers to desorption from metals were 22% off, mostly too high, which passes, but is no better than guessing one value for all (rev-vdW-DF2 was 30% off, mostly too low, and misses). Without Au and Ag r²SCAN+rVV10's error is 32%, which would miss. The 31 on bare oxides and graphite were 18% off, which passes (rev-vdW-DF2 was 29% off, and misses). The 20 prefactors of desorption were 1.5 decades off, mostly too high, which only just passes, but is no better than guessing one value for all. The 16 free-energy barriers to a first reaction on metals were 26% off, mostly too low, which misses (rev-vdW-DF2 was 26% off, mostly too low, and misses). The 14 free-energy barriers to a layer's decomposition on metals were 51% off, mostly too high, which misses, and is no better than guessing one value for all (rev-vdW-DF2 was 50% off, and misses). The worst was four times too high, in a perfect layer that left its fragments no free site, and 3 more layers gave no value. The 10 chances that a precursor reacts at a collision were 4.2 decades off, too high in 8, which misses, and is no better than guessing one value for all (rev-vdW-DF2 was 4.0 decades off, too high in 8, and misses). About half of those references are our estimates from the dose that saturates a face, whereas the calculation is for its best site. The 12 chances that H₂ or CH₄ reacts at a collision with a metal were 1.6 decades off, too high in 12, which passes (rev-vdW-DF2 was 1.0 decades off, too high in 10, and passes). The 43 full layers' densities were 27% off, which misses. On metals the outcome was right for 42 of 43 molecules that react on heating, and 18 of 27 that leave whole, which misses. Another 5 of its slowest cases hadn't ended. No rate was checked for a precursor of Mo, Ru or Hf, on a native oxide, or for any precursor on a layer.", "The layer is one packing in a small periodic cell, on an ideal slab, and a missing molecule repeats in every cell. A real layer has a range of gaps, and boundaries and dirt, and can spread aside to make room. A co-reactant can also change it, as by hydrolysing a silane's remaining ligands. So these numbers don't say whether a real film grows. No barrier in a layer has been checked against a measurement.", "Forty cases on layers were searched again, from another seed and with twice the effort. In r²SCAN+rVV10, 76 bound states moved by 0.06 eV on average (5% of the binding), and three were lower by 0.2 to 0.9 eV. 126 reactions' tops moved by 0.15 eV (13% of their mean distance from the gas's level): 12 were lower by 0.2 to 1.3 eV, and 14 higher by 0.2 to 1.0. So the fastest rate at 250 °C moved over a hundredfold on 17 of 75 faces. Both searches share their potentials and their rules for sites, and can miss the same path.", "Outside the rates, energies are electronic ones, extrapolated to no smearing, with no zero-point, thermal or entropy terms and no spin–orbit coupling. They hold for this slab and coverage, and the slab's size wasn't varied for this case.", "These are calculated steps on ideal slabs, and no forecast of whether or where a film grows, even where the methods agree. A rule that we built on such steps called 22 of 50 published cases of selective deposition rightly (44%), where always saying “no selectivity” gets 25.", "The SiO₂ slab isn't in its lowest form. The values here count from the slab as it was prepared, unless they say otherwise."], "doubts": ["This is one patch of 1.5 nm² of one glass, whose sites differ from each other and from other patches'. It has strained small rings, and hollows about 5 Å deep."], "on_the_full_layer": {"the_layer_alone": {"room_above_the_roomiest_site_Å": 3.4, "gap_eV": {"r²SCAN+rVV10": 5.9, "HSE06-D3(BJ)": 6.75}, "band_edges_from_the_vacuum_eV": {"r²SCAN+rVV10": {"highest_filled": -7.09, "lowest_empty": -1.19}, "HSE06-D3(BJ)": {"highest_filled": -7.71, "lowest_empty": -0.96}}, "dipole_e_Å": 0.11}, "binding": {"value": {"quantity": "adsorption energy of the whole precursor, which is negative where it binds", "eV": {"r²SCAN+rVV10": -0.47, "HSE06-D3(BJ)": -0.62, "optB88-vdW": -0.6, "rev-vdW-DF2": -0.37, "ωB97M-V": -0.58}, "agreement": "The slab's 5 methods with dispersion agree on the sign, and span 0.25 eV, or 53% of r²SCAN+rVV10's value."}, "held_by": "bonding of its Hf to an inhibitor's Cl", "shortest_distances_Å": {"its Hf to an inhibitor's Cl": 2.91}, "height_of_its_Hf_above_the_undisturbed_layer's_highest_heavy_atom_Å": 0.9, "bader_charge_of_the_bound_molecule_e": -0.03}, "reactions": [{"sort": "exchange of its Cl with the face's O–H", "equation": "O–H* + HfCl₄ → O–HfCl₃* + HCl", "outcome": "DFT converged a saddle, which in the learned potential leads from the whole precursor to the products. On the way in between the inhibitors, the potential found no hump that lay above both its own top of the reaction and a level 1.1 eV under the gas.", "values": [{"quantity": "energy of the saddle, from the layer and the gas apart", "eV": {"r²SCAN+rVV10": 0.22, "HSE06-D3(BJ)": 0.18, "optB88-vdW": 0.11, "rev-vdW-DF2": 0.36, "ωB97M-V": 0.16}, "agreement": "The slab's 5 methods with dispersion agree on the sign, and span 0.25 eV, or 114% of r²SCAN+rVV10's value."}, {"quantity": "barrier, from the bound precursor to the saddle", "eV": {"r²SCAN+rVV10": 0.69, "HSE06-D3(BJ)": 0.81, "optB88-vdW": 0.71, "rev-vdW-DF2": 0.74, "ωB97M-V": 0.74}, "agreement": "The slab's 5 methods with dispersion span 0.12 eV, or 17% of r²SCAN+rVV10's value."}, {"quantity": "that top less the same reaction's on the clean face, each from its own reactants apart, in its own cell and at its own best site, which needn't be the same one", "eV": {"r²SCAN+rVV10": 0.95, "HSE06-D3(BJ)": 0.92, "optB88-vdW": 0.8, "rev-vdW-DF2": 0.83, "ωB97M-V": 0.87}, "agreement": "The slab's 5 methods with dispersion agree on the sign, and span 0.15 eV, or 16% of r²SCAN+rVV10's value."}, {"quantity": "reaction energy with all the products on the surface, from the layer and the gas apart", "eV": {"r²SCAN+rVV10": -0.15, "HSE06-D3(BJ)": -0.2, "optB88-vdW": -0.27, "rev-vdW-DF2": 0.01, "ωB97M-V": -0.28}, "agreement": "The slab's 5 methods with dispersion lie on both sides of zero, and span 0.29 eV, or 193% of r²SCAN+rVV10's value."}, {"quantity": "reaction energy with its last product in the gas, from the layer and the gas apart", "eV": {"r²SCAN+rVV10": 0.33, "HSE06-D3(BJ)": 0.2, "optB88-vdW": 0.19, "rev-vdW-DF2": 0.4, "ωB97M-V": 0.15}, "agreement": "The slab's 5 methods with dispersion agree on the sign, and span 0.25 eV, or 76% of r²SCAN+rVV10's value."}], "states": [{"state": "the reaction's top", "energy_eV": 0.22, "lengths_Å": {"H96–Cl140": 1.41, "Hf138–O95": 2.09, "O95–H96": 1.45, "Hf138–Cl140": 2.68}, "height_of_its_Hf_above_the_undisturbed_layer's_highest_heavy_atom_Å": -0.3, "bonded_neighbours_Å": {"O95": "Si74 1.62, Hf138 2.09", "H96": "Cl140 1.41", "Hf138": "O95 2.09, Cl141 2.32, Cl139 2.33, Cl142 2.34, Cl140 2.68, Cl137 2.97", "Cl140": "H96 1.41, Hf138 2.68"}, "bader_charges_e": {"O95": -1.5, "H96": 0.48, "Hf138": 2.5, "Cl140": -0.49}, "gap_eV": {"r²SCAN+rVV10": 4.7, "HSE06-D3(BJ)": 5.69}, "dipole_e_Å": -0.76}, {"state": "the products on the surface", "energy_eV": -0.15, "lengths_Å": {"H96–Cl140": 1.35, "Hf138–O95": 1.98, "O95–H96": 2.61, "Hf138–Cl140": 2.72}, "height_of_its_Hf_above_the_undisturbed_layer's_highest_heavy_atom_Å": -0.4, "bonded_neighbours_Å": {"O95": "Si74 1.59, Hf138 1.98", "H96": "Cl140 1.35", "Hf138": "O95 1.98, Cl141 2.32, Cl139 2.34, Cl142 2.37, Cl140 2.72, Cl137 3.14", "Cl140": "H96 1.35, Hf138 2.72"}, "bader_charges_e": {"O95": -1.51, "H96": 0.45, "Hf138": 2.51, "Cl140": -0.44}, "gap_eV": {"r²SCAN+rVV10": 4.98, "HSE06-D3(BJ)": 5.97}, "dipole_e_Å": -0.91}, {"state": "the surface without what leaves", "energy_eV": 0.33, "lengths_Å": {"Hf138–O95": 1.92}, "height_of_its_Hf_above_the_undisturbed_layer's_highest_heavy_atom_Å": -0.5, "bonded_neighbours_Å": {"O95": "Si74 1.61, Hf138 1.92", "Hf138": "O95 1.92, Cl142 2.31, Cl139 2.32, Cl141 2.32"}, "bader_charges_e": {"O95": -1.48, "Hf138": 2.49}, "gap_eV": {"r²SCAN+rVV10": 5.03, "HSE06-D3(BJ)": 6.01}, "dipole_e_Å": -0.51}], "positions_Å": {"the reaction's top": "Si74 7.44 1.83 14.87; O95 7.54 2.66 16.25; H96 8.88 3.17 16.50; Cl137 8.44 -0.18 17.64; Hf138 7.45 2.53 18.33; Cl139 5.33 1.58 18.46; Cl140 9.85 3.38 17.50; Cl141 7.00 4.70 18.99; Cl142 8.48 1.78 20.30"}}, {"sort": "an attack across the Si–O bond that anchors the inhibitor", "equation": "O–[C₂H₆ClSi]* + HfCl₄ → O–HfCl₃* + [C₂H₆ClSi]Cl"}], "rates": {"celsius": [150, 250, 350], "gas_pressure_Pa": 10, "log10_collisions_with_a_site_per_second": [4.2, 4.1, 4.1], "the_whole_molecule": {"vibrations": "estimated", "entropy_of_adsorption_J_per_mol_K_at_250_C_and_1_bar": -188, "desorption": {"log10_rate_constant_per_second": {"r²SCAN+rVV10": [12.0, "at once", "at once"], "rev-vdW-DF2": ["at once", "at once", "at once"], "optB88-vdW": [10.4, 11.8, 12.7], "HSE06-D3(BJ)": [10.2, 11.6, 12.6], "ωB97M-V": [10.7, 12.1, 13.0]}}, "log10_share_of_sites_taken_if_it_did_not_react": {"r²SCAN+rVV10": [-7.8, -9.0, -9.7], "rev-vdW-DF2": [-9.0, -9.9, -10.5], "optB88-vdW": [-6.2, -7.7, -8.7], "HSE06-D3(BJ)": [-6.0, -7.5, -8.5], "ωB97M-V": [-6.5, -7.9, -8.9], "spread": [3.0, 2.4, 2.0]}}, "reactions": [{"equation": "O–H* + HfCl₄ → O–HfCl₃* + HCl", "vibrations": "calculated and from the clean face and estimated", "over_its_transition_state_from_the_bound_molecule": {"log10_prefactor_per_second_at_250_C": 13.1, "arrhenius_activation_energy_eV_at_250_C": {"r²SCAN+rVV10": 0.68, "rev-vdW-DF2": 0.73, "optB88-vdW": 0.7, "HSE06-D3(BJ)": 0.8, "ωB97M-V": 0.73}, "log10_rate_constant_per_second": {"r²SCAN+rVV10": [5.0, 6.5, 7.6], "rev-vdW-DF2": [4.5, 6.1, 7.2], "optB88-vdW": [4.8, 6.4, 7.4], "HSE06-D3(BJ)": [3.6, 5.4, 6.7], "ωB97M-V": [4.5, 6.1, 7.2], "spread": [1.4, 1.1, 0.9]}}, "log10_reverse_rate_constant_per_second": {"r²SCAN+rVV10": [9.1, 9.8, 10.3], "rev-vdW-DF2": [9.3, 10.0, 10.4], "optB88-vdW": [9.0, 9.7, 10.2], "HSE06-D3(BJ)": [8.9, 9.7, 10.2], "ωB97M-V": [8.2, 9.1, 9.7], "spread": [1.1, 0.9, 0.7]}, "desorption_of_its_by_product": {"log10_prefactor_per_second_at_250_C": 15.6, "arrhenius_activation_energy_eV_at_250_C": {"r²SCAN+rVV10": 0.4, "rev-vdW-DF2": 0.31, "optB88-vdW": 0.37, "HSE06-D3(BJ)": 0.32, "ωB97M-V": 0.36}, "log10_rate_constant_per_second": {"r²SCAN+rVV10": [10.8, 11.8, 12.4], "rev-vdW-DF2": [11.9, 12.6, 13.1], "optB88-vdW": [11.1, 12.0, 12.6], "HSE06-D3(BJ)": [11.7, 12.5, 13.0], "ωB97M-V": [11.3, 12.2, 12.7], "spread": [1.1, 0.8, 0.7]}}, "log10_chance_that_a_colliding_molecule_reacts_before_it_leaves": {"r²SCAN+rVV10": [-7.0, -6.5, -6.2], "rev-vdW-DF2": [-8.7, -7.9, -7.4], "optB88-vdW": [-5.6, -5.4, -5.3], "HSE06-D3(BJ)": [-6.5, -6.2, -5.9], "ωB97M-V": [-6.2, -6.0, -5.7], "spread": [3.1, 2.5, 2.1]}, "log10_rate_per_site_per_second_if_it_were_the_only_reaction": {"r²SCAN+rVV10": [-2.8, -2.4, -2.1], "rev-vdW-DF2": [-4.5, -3.8, -3.3], "optB88-vdW": [-1.5, -1.3, -1.2], "HSE06-D3(BJ)": [-2.4, -2.1, -1.8], "ωB97M-V": [-2.1, -1.8, -1.7], "spread": [3.0, 2.5, 2.1]}}, {"equation": "O–[C₂H₆ClSi]* + HfCl₄ → O–HfCl₃* + [C₂H₆ClSi]Cl, where the inhibitor's group is in square brackets", "vibrations": "estimated", "over_its_transition_state_from_the_bound_molecule": {"log10_prefactor_per_second_at_250_C": 13.1, "log10_rate_constant_per_second": {"r²SCAN+rVV10": [-10.2, -5.8, -2.7], "rev-vdW-DF2": [-10.0, -5.6, -2.6], "optB88-vdW": [-9.9, -5.5, -2.5], "HSE06-D3(BJ)": [-11.4, -6.7, -3.6], "ωB97M-V": [-9.1, -4.9, -2.0], "spread": [2.3, 1.8, 1.6]}}, "log10_rate_per_site_per_second_if_it_were_the_only_reaction": {"r²SCAN+rVV10": [-18.0, -14.7, -12.5], "rev-vdW-DF2": [-18.9, -15.5, -13.1], "optB88-vdW": [-16.1, -13.2, -11.2], "HSE06-D3(BJ)": [-17.4, -14.3, -12.1], "ωB97M-V": [-15.6, -12.8, -10.9], "spread": [3.3, 2.7, 2.2]}}]}}, "on_the_layer_with_one_molecule_missing": {"the_layer_alone": {"room_above_the_roomiest_site_Å": 4.1, "gap_eV": {"r²SCAN+rVV10": 5.96, "HSE06-D3(BJ)": 6.81}, "band_edges_from_the_vacuum_eV": {"r²SCAN+rVV10": {"highest_filled": -7.33, "lowest_empty": -1.38}, "HSE06-D3(BJ)": {"highest_filled": -7.95, "lowest_empty": -1.15}}, "dipole_e_Å": -0.03}, "binding": {"value": {"quantity": "adsorption energy of the whole precursor, which is negative where it binds", "eV": {"r²SCAN+rVV10": -0.91, "HSE06-D3(BJ)": -1.03, "optB88-vdW": -0.96, "rev-vdW-DF2": -0.68, "ωB97M-V": -1.01}, "agreement": "The slab's 5 methods with dispersion agree on the sign, and span 0.35 eV, or 38% of r²SCAN+rVV10's value."}, "held_by": "bonding of its Hf to the face's O", "shortest_distances_Å": {"its Hf to the face's O": 2.3}, "height_of_its_Hf_above_the_undisturbed_layer's_highest_heavy_atom_Å": -1.1, "bader_charge_of_the_bound_molecule_e": -0.03}, "reactions": [{"sort": "exchange of its Cl with the face's O–H", "equation": "O–H* + HfCl₄ → O–HfCl₃* + HCl"}, {"sort": "an attack across the Si–O bond that anchors the inhibitor", "equation": "O–[C₂H₆ClSi]* + HfCl₄ → O–HfCl₃* + [C₂H₆ClSi]Cl"}], "rates": {"celsius": [150, 250, 350], "gas_pressure_Pa": 10, "log10_collisions_with_a_site_per_second": [4.2, 4.1, 4.1], "the_whole_molecule": {"vibrations": "estimated", "entropy_of_adsorption_J_per_mol_K_at_250_C_and_1_bar": -186, "desorption": {"log10_prefactor_per_second_at_250_C": 17.6, "arrhenius_activation_energy_eV_at_250_C": {"r²SCAN+rVV10": 0.9, "rev-vdW-DF2": 0.67, "optB88-vdW": 0.96, "HSE06-D3(BJ)": 1.03, "ωB97M-V": 1.01}, "log10_rate_constant_per_second": {"r²SCAN+rVV10": [6.8, 8.9, 10.3], "rev-vdW-DF2": [9.6, 11.2, 12.2], "optB88-vdW": [6.2, 8.4, 9.9], "HSE06-D3(BJ)": [5.4, 7.7, 9.3], "ωB97M-V": [5.6, 7.9, 9.5], "spread": [4.2, 3.5, 2.9]}}, "log10_share_of_sites_taken_if_it_did_not_react": {"r²SCAN+rVV10": [-2.7, -4.8, -6.2], "rev-vdW-DF2": [-5.5, -7.1, -8.1], "optB88-vdW": [-2.0, -4.3, -5.8], "HSE06-D3(BJ)": [-1.3, -3.6, -5.2], "ωB97M-V": [-1.5, -3.8, -5.4], "spread": [4.2, 3.5, 2.9]}}, "reactions": [{"equation": "O–H* + HfCl₄ → O–HfCl₃* + HCl"}, {"equation": "O–[C₂H₆ClSi]* + HfCl₄ → O–HfCl₃* + [C₂H₆ClSi]Cl, where the inhibitor's group is in square brackets", "vibrations": "estimated", "over_its_transition_state_from_the_bound_molecule": {"log10_prefactor_per_second_at_250_C": 13.1, "log10_rate_constant_per_second": {"r²SCAN+rVV10": [-13.3, -8.3, -4.9], "rev-vdW-DF2": [-11.5, -6.8, -3.6], "optB88-vdW": [-12.4, -7.5, -4.2], "HSE06-D3(BJ)": [-14.5, -9.2, -5.6], "ωB97M-V": [-13.0, -8.0, -4.6], "spread": [3.0, 2.4, 2.0]}}, "log10_rate_per_site_per_second_if_it_were_the_only_reaction": {"r²SCAN+rVV10": [-16.0, -13.1, -11.1], "rev-vdW-DF2": [-16.9, -13.8, -11.7], "optB88-vdW": [-14.4, -11.8, -10.0], "HSE06-D3(BJ)": [-15.7, -12.8, -10.9], "ωB97M-V": [-14.4, -11.8, -10.0], "spread": [2.5, 2.0, 1.7]}}]}}, "run_times": ["annealing of the layer with the learned potential PET-MAD and D3(BJ), 2 runs (128 to 137 atoms): 330 to 349 s each on 16 vCPUs (Intel Xeon).", "search for the precursor's poses on the layer with the learned potential PET-MAD and D3(BJ), 2 runs (133 to 142 atoms): 582 to 611 s each on 16 vCPUs (Intel Xeon).", "search for the precursor's reaction in the layer with the learned potential PET-MAD and D3(BJ), 4 runs (133 to 142 atoms): 1,626 to 3,225 s each on 16 vCPUs (AMD EPYC, Intel Xeon).", "r²SCAN+rVV10 relaxation of a molecule in the DFT code, with the learned potential PET-MAD choosing the steps, 4 runs (2 to 11 atoms): 15 to 65 s each on 8 vCPUs (AMD EPYC, Intel Xeon).", "r²SCAN+rVV10 single point of a molecule in the DFT code, with a search for lower electronic states, 4 runs (2 to 11 atoms): 16 to 76 s each on 8 vCPUs (AMD EPYC, Intel Xeon).", "r²SCAN+rVV10 relaxation, with the learned potential PET-MAD choosing the steps, 19 runs (122 to 142 atoms): 45 to 363 s each on 16 vCPUs (AMD EPYC, Intel Xeon).", "anneals by molecular dynamics, and relaxations with a learned potential, and not DFT, 6 runs (133 to 142 atoms): 122 to 198 s each on one shared H100.", "r²SCAN+rVV10 single point, with a search for lower electronic states, 16 runs (122 to 142 atoms): 52 to 309 s each on 16 vCPUs (AMD EPYC, Intel Xeon).", "r²SCAN+rVV10 search for a saddle in the DFT code, with the learned potential PET-MAD choosing the steps, 4 runs (133 to 142 atoms): 92 to 198 s each on 16 vCPUs (AMD EPYC, Intel Xeon).", "rev-vdW-DF2 single point, with a search for lower electronic states, 2 runs (128 to 137 atoms): 62 to 101 s each on 16 vCPUs (Intel Xeon).", "optB88-vdW single point, with a search for lower electronic states, 2 runs (128 to 137 atoms): 114 to 142 s each on 16 vCPUs (Intel Xeon).", "HSE06-D3(BJ) single point, with a search for lower electronic states, 2 runs (128 to 137 atoms): 210 to 520 s each on 16 vCPUs (AMD EPYC, Intel Xeon).", "ωB97M-V single point, with a search for lower electronic states, 2 runs (128 to 137 atoms): 1,058 to 1,380 s each on 16 vCPUs (AMD EPYC, Intel Xeon).", "rev-vdW-DF2 single point of a molecule in the DFT code, with a search for lower electronic states, 4 runs (2 to 11 atoms): 15 to 95 s each on 8 vCPUs (AMD EPYC, Intel Xeon).", "optB88-vdW single point of a molecule in the DFT code, with a search for lower electronic states, 4 runs (2 to 11 atoms): 11 to 99 s each on 8 vCPUs (AMD EPYC, Intel Xeon).", "HSE06-D3(BJ) single point of a molecule in the DFT code, with a search for lower electronic states, 4 runs (2 to 11 atoms): 14 to 110 s each on 8 vCPUs (AMD EPYC, Intel Xeon).", "ωB97M-V single point of a molecule in the DFT code, with a search for lower electronic states, 4 runs (2 to 11 atoms): 35 to 309 s each on 8 vCPUs (AMD EPYC, Intel Xeon).", "rev-vdW-DF2 single points on 7 structures in the DFT code, with a search for lower electronic states, 2 runs (133 to 142 atoms): 795 to 818 s each on 16 vCPUs (Intel Xeon).", "optB88-vdW single points on 7 structures in the DFT code, with a search for lower electronic states, 2 runs (133 to 142 atoms): 274 to 632 s each on 16 vCPUs (AMD EPYC, Intel Xeon).", "HSE06-D3(BJ) single points on 7 structures in the DFT code, with a search for lower electronic states, 2 runs (133 to 142 atoms): 2,850 to 4,167 s each on 16 vCPUs (Intel Xeon).", "ωB97M-V single points on 7 structures in the DFT code, with a search for lower electronic states, 2 runs (133 to 142 atoms): 9,266 to 14,588 s each on 16 vCPUs (Intel Xeon).", "r²SCAN+rVV10 force constants by finite differences in the DFT code, 4 runs (128 to 142 atoms): 247 to 1,727 s each on 16 vCPUs (AMD EPYC, Intel Xeon).", "r²SCAN+rVV10 force constants by finite differences in the DFT code (5 atoms): 127 s on 8 vCPUs (AMD EPYC)."]}